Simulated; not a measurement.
{"formula": "SrPd2Ag4", "space_group": "I4/mmm", "property": "optical response and colour of a metal", "method": {"name": "r²SCAN", "program": "dft", "known_error": "In our tests on 21 metals, its reflectance near 633 nm missed the measured one by 4 percentage points in the median, but by 19 to 28 in copper, TiN and AuAl₂, and in an earlier test by 38 in VN."}, "notes": ["The spectrum is that of independent particles, without local fields or spin–orbit coupling. The free electrons' damping isn't calculated, but taken as 0.1 eV. The transitions between bands are smeared by 0.1 eV, and their lifetimes, which would smooth peaks and dips, are left out.", "A reflectance is a flat surface's at normal incidence, and the colour is that of its mirror reflection in daylight. They and ε are means over polarisations. The film is free-standing and has that mean ε, and the sunlight is AM1.5G. The sphere is far smaller than the wavelength, and a value for a range is a mean over photon energy.", "r²SCAN puts the filled d bands of Ag too high, so any transitions from them begin too low, in a true metal by some tenths of an eV.", "The lowest plasmon is taken as the first energy at which ε₁ rises through zero with an ε₂ under 2, or under 5 if that zero is sharp. The strongest peak of energy loss can lie far higher. Over 8 eV ε₁ often grazes zero, so the plasmon can be many eV wide, and another zero could have counted. Its energy hasn't been tested against measurement."], "values": {"unscreened_plasma_energy_of_free_electrons_eV": 4.46, "least_unscreened_plasma_energy_over_polarisations_eV": 3.84, "polarisation_of_plasmon_and_onset": "across c", "lowest_plasmon_eV": 8.23, "interband_onset_eV": null, "reflectance_percent": {"450 nm": 49, "550 nm": 57, "633 nm": 62, "650 nm": 64}, "permittivity_at_633_nm": {"ε1": -8.8, "ε2": 13}, "interband_ε2": {"0.5 eV": 39, "0.75 eV": 40, "1 eV": 40, "1.25 eV": 28, "1.5 eV": 23, "2 eV": 12, "3 eV": 8.0, "5 eV": 3.8}, "plasmonic_quality_−ε1/ε2_at_633_nm": 0.7, "colour_CIELAB": {"L*": 80, "a*": 2, "b*": 8, "C*": 8}, "sunlight_absorbed_by_an_opaque_piece_percent": 37, "daylight_through_a_10_nm_film_percent": 36, "width_of_hyperbolic_range_eV": 0.0, "absorption_of_a_small_sphere_in_water_um2_per_um3": {"400 to 700 nm": 26, "700 to 1350 nm": 5.0}, "mean_interband_ε2_from_800_to_2500_nm": 34}, "structure": {"cell": {"a": 7.012, "c": 5.461}, "sites": [["Sr", "2a", 0, 0, 0], ["Pd", "4d", 0, 0.5, 0.25], ["Ag", "8h", 0.3033, 0.3033, 0]], "relaxed_in": "r²SCAN", "starting_structure": "a calculated one from the Alexandria database"}, "ground_state": {"method": "r²SCAN", "program": "dft", "energy_above_hull_meV_per_atom": 60, "magnetic_order": "none"}, "notes_on_the_results": {"notes": ["The free electrons' plasma energy is 4.46 eV (4.7 across c and 3.8 along c). The plasmon is given for light polarised across c, where the crystal conducts best. That polarisation's ε₁ first rises through zero at 7.45 eV, but with an ε₂ of 2.1 that is too damped to count as a plasmon. With such a loss a zero counts only if its width is under a fifth of its energy, and this one's width is 3.27 eV. The lowest zero that is sharp, or has little loss, is the plasmon at 8.23 eV.", "For light polarised across c, the ε₂ of the transitions between bands is already over 1 at 0.3 eV, the lowest energy that is looked at, so no onset is given. A clear window, in which it stays under 1 just above the plasmon, is looked for only where the plasmon lies under 5 eV.", "At 633 nm, by axis, ε is −6.0 + 11i across c and −14 + 16i along c. Depending on the polarisation, it reflects 58% across c and 71% along c, a contrast of 13 points.", "The absorption of a small sphere of it in water has no strong, clear peak between 0.5 and 5 eV, but rises to 86 μm² per μm³ by 5 eV. The sphere's plasmon needs ε₁ near −3.5 and a small ε₂.", "From 6.25 eV to 7.44 eV, ε₁ is negative for one polarisation and positive for another, and that is the widest of several such stretches. But to count as hyperbolic it has to be larger in size than ε₂ in both, and no such range is 0.05 eV wide. Within that stretch it comes nearest at 6.96 eV, where ε is −0.46 + 2.5i across c and 0.52 + 2.8i along c."]}, "run_times": {"this_property": ["r²SCAN single point with independent-particle optics (7 atoms, 8×8×8 k-mesh, 117 bands, k·p interpolation between the k-points): 63 s on 4 vCPUs (AMD EPYC)."]}}